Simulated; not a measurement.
{"formula": "MgS2O7", "space_group": "P-1", "property": "refractive index and optical absorption", "method": {"name": "r²SCAN by independent particles, moved to HSE06's gap, without excitons, local fields, phonons or spin–orbit coupling", "program": "dft", "known_error": "In our tests on 54 crystals with direct gaps over 1.2 eV, it missed the refractive index measured below the gap by 3% on average, while Abbe numbers were about a quarter too high, and absorption near the edge was often only half the measured."}, "notes": ["The onsets share the error of HSE06's gap. In our tests on 19 crystals other than halides to which it gave over 6 eV, HSE06 missed the measured gap, mostly an edge of absorption, by 0.65 eV on average, and was usually too narrow.", "The remaining notes are on the crystal's structure and ground state.", "The gap in r²SCAN is typically 20 to 30% too narrow, by our tests."], "structure": {"cell": {"a": 4.911, "b": 6.982, "c": 8.237, "alpha": 92.44, "beta": 94.7, "gamma": 105.99}, "sites": [["Mg", "1a", 0, 0, 0], ["Mg", "1h", 0.5, 0.5, 0.5], ["S", "2i", 0.0043, 0.643, 0.2662], ["S", "2i", 0.3685, 0.7505, 0.811], ["O", "2i", 0.0884, 0.8077, 0.1646], ["O", "2i", 0.1578, 0.3212, 0.6025], ["O", "2i", 0.1584, 0.8591, 0.8199], ["O", "2i", 0.2169, 0.5243, 0.8622], ["O", "2i", 0.2328, 0.558, 0.3148], ["O", "2i", 0.3974, 0.1893, 0.063], ["O", "2i", 0.4467, 0.7294, 0.647]], "relaxed_in": "r²SCAN", "starting_structure": "a calculated one from the Materials Project"}, "values": {"refractive_index_at_long_wavelengths": 1.54, "electronic_permittivity": 2.36, "refractive_index_at_589_nm": 1.55, "birefringence_at_long_wavelengths": 0.008, "birefringence_at_589_nm": 0.008, "abbe_number": 83, "onset_of_direct_absorption_at_1_per_μm_eV": 8.87, "onset_above_band_gap_eV": 1.0, "onset_of_direct_absorption_at_10_per_μm_eV": 9.34, "direct_absorption_at_589_nm_per_μm": 0, "efficiency_of_an_ideal_solar_cell_0.5_μm_thick_by_direct_absorption_percent": 0.0}, "ground_state": {"method": "r²SCAN", "program": "dft", "energy_above_hull_meV_per_atom": 0, "magnetic_order": "none"}, "notes_on_the_results": {"notes": ["Every transition is moved up by 1.25 eV, which makes the least direct gap 7.87 eV, as in HSE06. That is also its band gap.", "The transition across r²SCAN's least direct gap, at Γ, is forbidden or nearly so: its Kane energy 2|p|²/m is under 0.01 eV. The first transition at that point whose mean Kane energy is 1 eV or more lies 1.84 eV higher.", "Direct absorption that is under 1 per μm, but can still matter in a thick piece, begins at the least direct gap of 7.87 eV.", "Some polarisation reaches 1 per μm at 8.80 eV, and at 8.95 eV all of them do, a spread of 0.16 eV.", "Up to 15 eV, the mean ε₂, smoothed, has peaks of 2.2 at 10.1 eV and 3.8 at 11.4 eV."]}, "run_times": {"this_property": ["HSE06 single point (20 atoms, 24 k-points): 54 s on 16 vCPUs (AMD EPYC).", "r²SCAN single point with independent-particle optics, 2 runs (20 atoms, 72 k-points): 7 s (1 k-point for the optics, 44 empty bands) and 3.6 min (67 empty bands) on 16 vCPUs (AMD EPYC).", "Together these used 75 vCPU-minutes."]}}